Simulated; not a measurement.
{"formula": "TaNbFe2B2", "space_group": "Amm2", "property": "magnetic ground state among collinear orders", "method": {"name": "r²SCAN", "program": "dft", "known_error": "On metals of V to Ni other than oxides and halides in our tests, it told rightly whether a magnet has a net moment or is an antiferromagnet in 82 of 96, made strong magnets' net moments 14% too large on average, and gave moments to 13 of 22 that have no magnetic order. Its competing phases and elements may have used any of our builds. Put on one zero, their energies agreed within 0.13 meV per atom in nine of ten, but about one magnetic run in fifty ended in another state."}, "notes": ["The moments are spins alone, and a site's is that within a sphere whose radius is about 0.4 of its atom's shortest bond.", "A label such as Fe1 counts that element's sites, in the structure's order.", "The values with spin–orbit coupling rest on a further run, with no atom moved and the spins started along c. All the others leave it out.", "Moments that are too large can reverse the polarisation's sign, as they do in iron.", "r²SCAN puts the magnetic metals Cr, Fe and Co too low in energy beside many of their compounds, so one that has been made can seem unstable, most of all where that element is among its competing phases.", "In our tests r²SCAN made most magnetic metals' net moments too large, a few by over half. A weak moment can be several times too large, and even a large one may not be real."], "caution": "Some of these results are doubtful; see the notes after them.", "structure": {"cell": {"a": 3.07, "b": 3.224, "c": 13.941}, "sites": [["Ta", "2a", 0, 0, 0], ["Nb", "2b", 0.5, 0, 0.1874], ["Fe", "2a", 0, 0, 0.7993], ["Fe", "2b", 0.5, 0, 0.3899], ["B", "2a", 0, 0, 0.6278], ["B", "2b", 0.5, 0, 0.5589]], "relaxed_in": "r²SCAN", "starting_structure": "a calculated one from the Open Quantum Materials Database"}, "values": {"magnetic_order": "ferromagnetic", "kind_of_order_is_decided_in_this_method": true, "net_moment_μB_per_formula_unit": 4.34, "magnetisation_T": 0.73, "site_moments_μB": {"Ta": -0.14, "Nb": -0.18, "Fe1": 2.6, "Fe2": 2.48}, "spin_polarisation_at_fermi_level_percent": -16, "with_spin_orbit": {"sizes_of_spin_moments_μB": {"Nb": 0.17, "Fe": {"from": 2.49, "to": 2.6}}, "net_spin_moment_μB_per_formula_unit": 4.38}, "without_it_on_the_same_k_points": {"sizes_of_spin_moments_μB": {"Nb": 0.17, "Fe": {"from": 2.49, "to": 2.6}}, "net_spin_moment_μB_per_formula_unit": 4.37}, "list_of_orders": [{"order": "parallel spins", "energy_meV_per_magnetic_atom": 0}, {"order": "spins opposed in none of the Fe1–Fe2 pairs at 2.56 Å, none of the Fe1–Fe1 pairs at 3.07 Å and all of the Fe1–Fe2 pairs at 5.91 Å", "energy_meV_per_magnetic_atom": 44}, {"order": "spins opposed in 1/4 of the Fe1–Fe2 pairs at 2.56 Å, half of the Fe1–Fe1 pairs at 3.07 Å and 3/4 of the Fe1–Fe2 pairs at 5.91 Å", "energy_meV_per_magnetic_atom": 144}, {"order": "spins opposed in all of the Fe1–Fe2 pairs at 2.56 Å, none of the Fe1–Fe1 pairs at 3.07 Å and none of the Fe1–Fe2 pairs at 5.91 Å", "energy_meV_per_magnetic_atom": 415}]}, "ground_state": {"method": "r²SCAN", "program": "dft", "energy_above_hull_meV_per_atom": 48}, "notes_on_the_results": {"notes": ["By their coarse meshes of k-points, the list's energies can be several meV off.", "The polarisation is averaged over about 0.1 eV, and is negative since it favours the minority spin.", "This is the lowest state found from 12 collinear starts. The list's distances and energies, per Fe, are from rougher runs with fewer k-points, on the structure relaxed from parallel spins. With the two compared states relaxed and with the full k-points, the best other state lies 44 meV per Fe higher. The list leaves out further states, from +242 up."]}}